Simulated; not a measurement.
{"formula": "YPO4", "space_group": "I4_1/amd", "property": "the electronic and static permittivities, Born charges and optical vibrations at Γ", "method": {"name": "the dielectric response, starting from the crystal as relaxed in PBE0", "program": "our DFT code", "run_in": "PBE0", "as_run": ["Our DFT code calculated the response to a field and the vibrations at Γ by perturbation theory in PBE0, for the relaxed crystal."], "by_quantity": ["birefringence: PBE0, of the electrons alone, at long wavelengths; in size", "refractive index: PBE0, of the electrons alone, at long wavelengths"], "in_general": "Perturbation theory gives the electronic permittivity and, except in most magnets, the Born charges. Where it can't take the ground state's functional, another stands in. Harmonic vibrations give the ions' part. Against measurements, r²SCAN's electronic permittivity was typically 5% off (HSE06's 2%), at worst 31% high or 66% low, and the top frequency 3%. Across 120 crystals, r²SCAN's static permittivity was typically 4% off below 20, and 21% above. Our DFT code gives the electrons' response and force constants. A repeat uses VASP. Our own scripts take slopes where runs give only forces or Berry phases, impose symmetry and sum rules, find the modes, and apply Gonze and Lee's formulas."}, "notes": ["Our DFT code calculated the response to a field and the vibrations at Γ by perturbation theory in PBE0, for the relaxed crystal."], "structure": {"origin_choice": 2, "cell": {"a": 6.91, "c": 6.008}, "sites": [["Y", "4a", 0, 0.75, 0.125], ["P", "4b", 0, 0.25, 0.375], ["O", "16h", 0, 0.0761, 0.2153]], "relaxed_in": "PBE0", "starting_structure": "a measured one from the Crystallography Open Database"}, "values": {"electronic_permittivity": 3.0, "static_permittivity": 8.5, "refractive_index": 1.731, "birefringence": 0.098, "lowest_optical_vibration_at_Γ_in_cm⁻¹": 125, "highest_vibration_at_Γ_without_the_longitudinal_shift_in_cm⁻¹": 1074, "highest_vibration_at_Γ_with_the_longitudinal_shift_in_cm⁻¹": 1203}, "notes_on_the_results": {"notes": ["Electronic permittivity ε∞, with the ions held: 2.88 in the plane of a and b and 3.22 along c, with a mean of 3.00. Well below the gap and above the vibrations, the mean gives a refractive index of 1.731, and the birefringence is 0.098, with the higher index for a field along c.", "Born charges in e, as means over directions: Y +3.89, P +3.71 (principal values +3.38, +3.38 and +4.36), O −1.90 (principal values −2.86, −1.78 and −1.05).", "Static permittivity, with the ions free and the cell held: 8.22 in the plane of a and b and 9.20 along c, with a mean of 8.55. Of the 5.55 that the ions add to the mean, 2.72 comes from the vibration at 217 cm⁻¹ (kinetic energy 48% Y, 39% O and 12% P), 1.65 from that at 298 cm⁻¹ (49% Y and 45% O) and 0.49 from that at 1003 cm⁻¹ (58% O and 42% P). The polar vibrations' mean frequency, weighted by what each adds and taken over inverse squares, is 264 cm⁻¹.", "Optical vibrations at Γ, without the longitudinal shift, run from 125 to 1074 cm⁻¹, and number 33. The lowest one's kinetic energy is 100% O, and the highest one's 54% O and 46% P. With the field that a long polar wave brings, the highest frequency in any direction is 1203 cm⁻¹."]}, "run_times": {"this_calculation": ["Our DFT code, PBE0 DFPT Γ-point phonons with their ground state (12 atoms, 4×4×4 k-mesh): 9.1 min on 16 vCPUs (Intel Xeon).", "Our DFT code, PBE0 single point (12 atoms, 3×3×3 k-mesh): 5 s on 16 vCPUs (AMD EPYC).", "Our DFT code, PBE0 DFPT permittivity and Born charges with their ground state (12 atoms, 3×3×3 k-mesh): 43 s on 16 vCPUs (AMD EPYC).", "Together these used 2.6 vCPU-hours."]}}